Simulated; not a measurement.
{"step": "Ga–H + NH₃ → Ga–NH₂ + H₂", "site": "a dangling bond on Ga, backed by two As and one O", "place": "0.5 Å into the In₀.₅Ga₀.₅As from interface 2, the lower cation-terminated (001) face of In₀.₅Ga₀.₅As under Al₂O₃", "stack": "Al₂O₃ on cation-terminated In₀.₅Ga₀.₅As(001)", "series": ["a molecule that takes the H off one passivated site (at H122, a dangling bond on Ga, backed by two As and one O) in a stack of Al₂O₃ on cation-terminated In₀.₅Ga₀.₅As(001), by the molecule"], "model": "The clean cell has 262 atoms and is 11.8 × 11.7 Å in the plane. It repeats 19 Å of In₀.₅Ga₀.₅As and 13 Å of amorphous Al₂O₃, with no vacuum. The cell is a periodic stack of 19 Å of In₀.₅Ga₀.₅As(001), at its own r²SCAN lattice in the plane, and 13 Å of amorphous Al₂O₃, of about 3.2 g/cm³. The alloy is ordered, with In and Ga in alternate planes that are normal to the interface. The channel's two faces have 19 In–O, 14 Ga–O and 2 Ga–H bonds. The film has just enough oxygen to close every shell. The learned potentials NEP89 and PET-MAD melted the film and cooled it over about 140 ps, with restraints that kept the faces' chosen bonds, the layers and a small dipole, and kept it from crystallising. It was chosen from several such quenches for a clean gap and a weak field in the channel, in r²SCAN. r²SCAN made and undid 12 defects in it, to let it settle, and relaxed its atoms and its period. A real interface has many local structures, and this is only one model. The disorder of so small a cell leaves a built-in field of about 0.5 V/nm in the film, in HSE06, which shifts its levels with depth.", "method": "Plane-wave PAW DFT in our DFT code, with waves that fade out about a cutoff of 510 eV and end at 561, the one k-point (¼, ¼, ¼) and 0.01 eV of Gaussian smearing. A model of springs sketched routes for this step, with its possible partners and the sides from which they meet. A learned potential followed those, and proposed 3 routes. The meta-GGA r²SCAN took a single point at each one's top, and relaxed the ends of each, with all atoms free in a fixed lattice. It ran a climbing-image nudged elastic band of five inner images on 1 of them. The screened hybrid HSE06 then relaxed that route's ends and band again. The values in the double range-separated hybrid HISS are single points on HSE06's structures. The values in r²SCAN+rVV10 and the GGA RPBE are single points on r²SCAN's structures. The periodic images of each stage's fitted dipole are removed by this study's own model of layered dielectrics. Every functional's start, top and end were solved with a search for lower electronic states. This is one step at one site of one model, and another mechanism can be lower. The energies have no vibrations, tunnelling or temperature.", "known_errors": "Against 10 measured activation energies of H₂'s reaction with dangling bonds and of the H's loss, with zero-point terms, HSE06 was 0.35 eV off on average (16% of their size). That missed our marks, but beat predicting no change between like cases. The others' mean misses were: HISS 0.36 eV (17%), r²SCAN 0.39 eV (18%). At the Si and Ge of a channel, its barriers counted from H₂ in the gas were on average 0.33 eV too low (21%), and its energies to free an H atom 0.48 eV too high (18%). Some of the measured barriers count from H₂ dissolved in the oxide, which could move that first error by 0.1 eV (6%) either way. Those are all in Si, SiGe, SiC or SiO₂, and no other material's, passivant's or step's energy was checked. In 162 cases drawn at random, a wider search from another seed found a top over 0.1 eV lower in r²SCAN for 11, by up to 1.05 eV (65% of its barrier). In 124 cases, VASP's r²SCAN barrier on the same structures differed by 0.01 eV on average (0.9%).", "conventions": "The reaction energy is the end's less the start's. Each is this route's own local minimum, with the reactants or the products side by side, and their lowest form can lie well under it. Atoms keep their numbers in the clean stack, but for added ones and the site's own H, which follow those, and z runs across the layers. Each near atom is given in one periodic image, so a bond may cross the cell's edge. An IAO charge is an atom's charge in our DFT code's intrinsic atomic orbitals.", "bonds_in_HSE06": {"broken": ["Ga2–H263", "N264–H267"], "formed": ["Ga2–N264", "H263–H267"]}, "barrier_eV": {"HSE06": 1.52, "HISS": 1.65, "r²SCAN": 1.43, "r²SCAN+rVV10": 1.42, "RPBE": 1.29}, "reverse_barrier_eV": {"HSE06": 1.23, "HISS": 1.3, "r²SCAN": 1.21, "r²SCAN+rVV10": 1.21, "RPBE": 1.2}, "reaction_energy_eV": {"HSE06": 0.29, "HISS": 0.35, "r²SCAN": 0.22, "r²SCAN+rVV10": 0.22, "RPBE": 0.09}, "eV over the neutral passivated site alone and NH₃ in the gas": {"start": {"HSE06": -0.05, "HISS": -0.14, "r²SCAN": -0.3, "r²SCAN+rVV10": -0.58, "RPBE": 0.53}, "top": {"HSE06": 1.47, "HISS": 1.51, "r²SCAN": 1.12, "r²SCAN+rVV10": 0.84, "RPBE": 1.82}, "end": {"HSE06": 0.24, "HISS": 0.21, "r²SCAN": -0.08, "r²SCAN+rVV10": -0.36, "RPBE": 0.62}}, "agreement_of_the_functionals": {"spread_of_the_barrier": "0.36 eV, or 24% of HSE06's barrier", "all_give_the_reaction_energy_one_sign": true}, "paths": {"HSE06": {"distance_along_it_angstrom": [0.0, 0.85, 1.66, 2.48, 3.61, 4.58, 5.54], "uncorrected_energy_eV": [0.0, 0.07, 0.46, 1.52, 1.02, 0.42, 0.29], "lengths_angstrom": {"Ga2–H263": [1.55, 1.55, 1.57, 1.9, 2.19, 2.49, 2.67], "Ga2–N264": [3.42, 3.38, 3.1, 3.04, 2.39, 2.04, 2.02], "H263–H267": [1.91, 1.69, 1.38, 0.81, 0.75, 0.75, 0.75], "N264–H267": [1.01, 1.01, 1.04, 1.75, 2.15, 2.65, 3.21]}}, "r²SCAN": {"distance_along_it_angstrom": [0.0, 0.79, 1.67, 2.47, 3.52, 4.55, 5.4], "uncorrected_energy_eV": [0.0, 0.06, 0.47, 1.43, 0.98, 0.33, 0.22], "lengths_angstrom": {"Ga2–H263": [1.54, 1.55, 1.58, 1.91, 2.18, 2.52, 2.66], "Ga2–N264": [3.42, 3.4, 3.09, 3.03, 2.43, 2.05, 2.02], "H263–H267": [1.94, 1.68, 1.35, 0.81, 0.75, 0.75, 0.75], "N264–H267": [1.01, 1.02, 1.06, 1.76, 2.15, 2.67, 3.18]}}}, "hydrogen's_vibrations_in_r²SCAN": {"moving_atoms_with_all_others_held": ["H263", "H267"], "harmonic_modes_per_cm": {"start": [505, 815, 874, 1154, 2002, 3395], "top": ["340i", 438, 879, 947, 1261, 3298], "end": [216, 301, 455, 516, 532, 4317]}, "zero_point_energy_to_add_eV": {"barrier": {"H": -0.119, "D": -0.084}, "reverse_barrier": {"H": 0.03, "D": 0.021}, "reaction_energy": {"H": -0.149, "D": -0.106}}}, "rates": {"about": "Estimates as (kT/h) exp(−barrier/kT), with any zero-point term above, and with no entropy or tunnelling. They are for atoms that already lie as at that end, so the supply of a reactant isn't in them. A barrier under 0.15 eV has none, nor has a path with no top between its ends, or an end that is held or that lies over a dip. The isotope ratio is from the harmonic partition functions of the modes above. An error of 0.1 eV is a factor of 18 at 125 °C, and of 6 at 400 °C.", "forward at 125 °C": {"log10_per_second": {"HSE06": -4.8, "HISS": -6.5, "r²SCAN": -3.7, "r²SCAN+rVV10": -3.5, "RPBE": -1.9}, "spread_in_decades": 4.6, "rate_over_that_with_D_for_every_moving_H": 2.8}, "forward at 400 °C": {"log10_per_second": {"HSE06": 2.7, "HISS": 1.7, "r²SCAN": 3.3, "r²SCAN+rVV10": 3.4, "RPBE": 4.4}, "spread_in_decades": 2.7, "rate_over_that_with_D_for_every_moving_H": 1.9}, "reverse at 125 °C": {"log10_per_second": {"HSE06": -3.0, "HISS": -3.9, "r²SCAN": -2.8, "r²SCAN+rVV10": -2.8, "RPBE": -2.7}, "spread_in_decades": 1.2, "rate_over_that_with_D_for_every_moving_H": 1.4}, "reverse at 400 °C": {"log10_per_second": {"HSE06": 3.7, "HISS": 3.2, "r²SCAN": 3.9, "r²SCAN+rVV10": 3.9, "RPBE": 3.9}, "spread_in_decades": 0.7, "rate_over_that_with_D_for_every_moving_H": 1.5}}, "electrons_in_HSE06": {"gap of In₀.₅Ga₀.₅As, eV": 0.52, "start": {"iao_charges": {"H263": -0.15, "N264": -0.71, "H265": 0.32, "H266": 0.3, "H267": 0.29, "Ga2": 0.46}}, "top": {"iao_charges": {"H263": 0.02, "N264": -0.9, "H265": 0.28, "H266": 0.25, "H267": 0.1, "Ga2": 0.59}}, "end": {"iao_charges": {"H263": 0.06, "N264": -0.8, "H265": 0.29, "H266": 0.28, "H267": -0.01, "Ga2": 0.65}}}, "ends_in_HSE06": {"start": [{"atom": "H263", "bonds_angstrom": {"Ga2": 1.545}}, {"atom": "N264", "bonds_angstrom": {"H267": 1.012, "H266": 1.015, "H265": 1.027, "In5": 2.228}, "bond_angles_degrees": [106.4, 107.2, 107.8, 108.4, 108.9, 117.7]}, {"atom": "H265", "bonds_angstrom": {"N264": 1.027}}, {"atom": "H266", "bonds_angstrom": {"N264": 1.015}}, {"atom": "H267", "bonds_angstrom": {"N264": 1.012}}, {"atom": "Ga2", "bonds_angstrom": {"H263": 1.545, "O118": 1.858, "As9": 2.485, "As10": 2.663}, "bond_angles_degrees": [92.7, 99.7, 104.5, 109.9, 122.7, 129.9]}], "end": [{"atom": "H263", "bonds_angstrom": {"H267": 0.747}}, {"atom": "N264", "bonds_angstrom": {"H266": 1.018, "H265": 1.026, "Ga2": 2.017, "In5": 2.334}, "bond_angles_degrees": [94.6, 99.0, 101.4, 101.6, 116.4, 138.0]}, {"atom": "H265", "bonds_angstrom": {"N264": 1.026}}, {"atom": "H266", "bonds_angstrom": {"N264": 1.018}}, {"atom": "H267", "bonds_angstrom": {"H263": 0.747}}, {"atom": "Ga2", "bonds_angstrom": {"O118": 1.861, "N264": 2.017, "As9": 2.433, "As10": 2.559}, "bond_angles_degrees": [87.5, 96.2, 107.5, 116.4, 117.0, 133.7]}]}, "near_atoms_in_HSE06_angstrom": {"start": {"H267": [1.09, -0.55, 0.93], "H263": [-0.39, 0.02, -0.14], "N264": [1.73, -1.12, 0.39], "H265": [1.31, -1.28, -0.54], "Ga2": [-1.31, 0.3, 1.07], "H266": [2.57, -0.56, 0.26], "O249": [-1.14, -0.01, -2.47], "O262": [0.67, -1.69, -2.12], "Al258": [-1.19, -1.84, -1.89], "As10": [0.63, 1.54, 2.4], "O121": [-2.52, -1.61, -0.69], "Al142": [0.61, -0.13, -2.92], "O118": [-2.95, 0.94, 0.48], "O153": [2.01, 0.82, -2.14], "Al197": [-3.66, -0.25, -0.59], "As9": [-2.09, -1.48, 2.61], "Al206": [1.36, 2.54, -2.49], "In7": [2.7, 2.5, 0.87], "In5": [2.36, -3.07, 1.25], "O127": [1.94, 3.32, -0.86], "O236": [-0.54, -3.63, -1.5], "O205": [0.3, 1.56, -3.72], "Al148": [-1.62, 1.31, -3.62], "O117": [4.04, 0.91, -0.13], "Al135": [3.76, 0.45, -1.9], "O125": [2.28, -3.6, -0.81], "Al190": [1.19, -3.46, -2.27], "O254": [-0.07, 3.75, -2.21], "O183": [-2.32, 2.65, -2.64], "In21": [2.23, 0.05, 3.93], "As13": [3.97, -1.47, 2.61], "O165": [4.44, -1.12, -2.09], "Ga6": [5.27, -0.1, 0.96]}, "top, those over 0.1 Å from the start": {"H267": [0.0, 0.0, 0.0], "H263": [-0.54, 0.48, -0.35], "N264": [1.24, -1.1, 0.56], "Ga2": [-1.3, 0.36, 1.39], "H266": [1.93, -0.39, 0.77], "O118": [-2.83, 0.9, 0.52], "In5": [2.18, -2.93, 1.16], "O165": [4.58, -1.13, -2.08]}, "end, those over 0.1 Å from the start": {"H267": [-0.08, 1.95, -0.36], "H263": [-0.65, 1.64, -0.73], "N264": [0.65, -1.04, 0.55], "H265": [0.62, -1.29, -0.44], "Ga2": [-0.96, -0.08, 1.29], "H266": [1.34, -0.29, 0.55], "Al258": [-1.16, -1.92, -1.95], "O121": [-2.43, -1.76, -0.71], "O118": [-2.49, 0.66, 0.51], "Al197": [-3.45, -0.31, -0.56], "As9": [-2.14, -1.63, 2.74], "In5": [2.03, -2.82, 1.15], "O125": [2.28, -3.48, -0.8], "As13": [3.87, -1.44, 2.44]}}, "run_times": ["r²SCAN relaxation in our DFT code (262 atoms): 176 s on 16 vCPUs (AMD EPYC).", "r²SCAN single point with a search for lower states in our DFT code, 4 runs (262 to 266 atoms): 114 to 293 s each on 32 vCPUs (AMD EPYC, Intel Xeon).", "sketches of the reaction's routes from a model of springs: 5 s on 2 vCPUs (AMD EPYC).", "searches for saddles and their ends with a learned potential, and not DFT (266 atoms): 106 s on one shared H100.", "r²SCAN single point in our DFT code, 3 runs (266 atoms): 138 to 160 s each on 16 vCPUs (AMD EPYC 9755).", "r²SCAN relaxation of a reaction's end in our DFT code, 6 runs (266 atoms): 196 to 272 s each on 16 vCPUs (AMD EPYC, Intel Xeon).", "r²SCAN elastic band in our DFT code (266 atoms): 2,026 s on 32 vCPUs (Intel Xeon).", "HSE06 relaxation in our DFT code (262 atoms): 330 s on 32 vCPUs (AMD EPYC).", "HSE06 single point with a search for lower states in our DFT code (262 atoms): 55 s on one H200.", "HSE06 relaxation of a reaction's end in our DFT code, 2 runs (266 atoms): 355 to 458 s each on 32 vCPUs (AMD EPYC, Intel Xeon).", "HSE06 elastic band in our DFT code (266 atoms): 162 s on one H100.", "HSE06 single point with a search for lower states in our DFT code, 3 runs (266 atoms): 57 to 69 s each on one H100.", "HISS single point with a search for lower states in our DFT code, 4 runs (262 to 266 atoms): 72 to 74 s each on one H100.", "RPBE single point with a search for lower states in our DFT code, 4 runs (262 to 266 atoms): 92 to 166 s each on 32 vCPUs (AMD EPYC, Intel Xeon).", "r²SCAN+rVV10 single point with a search for lower states in our DFT code, 4 runs (262 to 266 atoms): 99 to 217 s each on 32 vCPUs (AMD EPYC, AMD EPYC 9755, Intel Xeon).", "r²SCAN displacements of hydrogen in our DFT code, 3 runs (266 atoms): 528 to 1,000 s each on 16 vCPUs (AMD EPYC, AMD EPYC 9755)."]}